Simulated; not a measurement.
{"formula": "Na2MgBr4", "space_group": "Cmmm", "property": "orbital make-up of the electronic states", "method": {"name": "r²SCAN+rVV10, with Löwdin's projections of the states", "program": "our DFT code", "known_error": "In our tests on 61 crystals, our DFT code and VASP agreed within 0.05 eV on a centre and 1 point on a share nine times in ten, but another choice of orbitals often changes a share by 10 to 60% of itself, and typically moves a centre by 0.1 eV, or by 0.3 for an early metal's d and 0.7 for a metal's p."}, "notes": ["Our DFT code projects the states on free atoms' orbitals, made orthogonal by Löwdin's method, and our own script averages over energy, so counts and shares are approximate.", "A shell's centre is the mean energy of the middle 80% of its filled states, over all its element's atoms, and its marks are the means around their 10% and 90% points. Its count includes its share of the bonds, so a formally empty shell has one too.", "Energies are from the valence-band top, and states are counted down to −17 eV. A shell may have gaps between its marks, so its centre is a mean and needn't be a level. Weight in a distant band can pull a mark far out, and the centre too.", "The shares of the highest filled and the lowest empty state are means over any states that are degenerate with them. Those within 0.3 eV can differ, since a flatter band nearby can outweigh that state.", "These states are calculated without spin–orbit coupling, which would split Br 4p.", "The remaining notes are on the crystal's structure and ground state.", "The gap of a halide in r²SCAN+rVV10 is typically 25 to 35% too narrow, by our tests."], "caution": "Some of these results are doubtful; see the notes after them.", "structure": {"cell": {"a": 8.37, "b": 11.615, "c": 3.979}, "sites": [["Na", "4e", 0.25, 0.25, 0], ["Mg", "2c", 0.5, 0, 0.5], ["Br", "4g", 0.2785, 0, 0], ["Br", "4j", 0, 0.2689, 0.5]], "relaxed_in": "r²SCAN+rVV10", "starting_structure": "a calculated one, made by putting other elements into a structure from the Materials Project or the Crystallography Open Database and relaxing it with the learned potential PET-OMat"}, "values": {"filled_shells": {"Br 4p": {"electrons_per_atom": 5.7, "centre_eV": -1.13, "lower_mark_eV": -2.4, "upper_mark_eV": -0.3}}, "shares_within_0.3_eV_of_the_valence_band_top_percent": {"Br 4p": 99, "the rest": 1}, "shares_within_0.3_eV_of_the_conduction_band_bottom_percent": {"Br 4p": 7, "the rest": 93}, "shares_of_the_highest_filled_state_percent": {"Br 4p": 99, "the rest": 1}, "shares_of_the_lowest_empty_state_percent": {"Br 4p": 5, "the rest": 95}}, "ground_state": {"method": "r²SCAN+rVV10", "program": "our DFT code", "energy_above_hull_meV_per_atom": 12, "magnetic_order": "none"}, "notes_on_the_results": {"notes": ["The rest of the states lies in shells that aren't named, such as most elements' outer s, or in no orbital, as between the atoms. At the conduction-band bottom it is so large that the named shells are a poor description. Most metals' empty p shells aren't projected on, so their neighbours' counts and shares take in part of that weight.", "The remaining notes are on the crystal's structure and ground state.", "Only estimates put some other structures of this formula higher, so one may still be lower. They rest partly on a stored DFT result in our DFT code's r²SCAN, shifted by a fit to the scale of our DFT code's r²SCAN+rVV10, and partly on a structure that a learned potential relaxed, and DFT didn't."]}, "run_times": {"this_property": ["Our DFT code, r²SCAN+rVV10 single point with density of states (7 atoms, 112 k-points, 896-point k-mesh for the density of states): 12 s on 16 vCPUs (Intel Xeon)."]}}